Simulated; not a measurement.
{"film": "amorphous In–Si oxide (In:Si = 14:1)", "defect": "one H in an oxygen vacancy", "series": "Single H atoms in oxygen vacancies in amorphous In–Si oxide (In:Si = 14:1), from site to site", "method": "Plane-wave PAW DFT in our DFT code, at the one k-point (¼, ¼, ¼) and at the film's own fixed lattice. r²SCAN found the structures, with the middle of a smooth cutoff at 330 eV in the searches and then at 540 eV. HSE06, DD-PBE0 and HISS are single points at those structures, at 510 eV. DD-PBE0 has 1/ε∞ = 0.252 of exact exchange, by the film's calculated ε∞, and HISS is a double range-separated hybrid. An even number of electrons was relaxed without spin, and then tested for a lower magnetic state in r²SCAN, but in the hybrids only at saddles with a narrow gap. \"HSE06, relaxed\" is no single point, but has each structure converged again in HSE06. At each charge DFT relaxed starting structures about the site, and for a full shell that stayed there a learned potential proposed more. The lowest form at the site was taken, which needn't be the lowest in the cell. Where hops were searched, it then settled, step by step, into any lower minimum that it reaches with its electrons kept, either over less than 0.2 eV or, if that minimum is no hop away, by a way no higher than its lowest hop. Values are for the settled form unless they say otherwise. Only forms with the H on metal were searched, and a hydroxyl beside trapped electrons may lie lower, as one did by 1.1 eV in r²SCAN in a cell of amorphous SnO₂. Further electrons count as the defect's if a metal within 4.2 Å of the H has a good share of them, so their trap may be a new bond beside it. Some starts at −1 moved metals, an O or the H by 1 to 3 Å to make room for one, and how fast such a form arises is unknown. The learned potential followed up only the first round of those starts, and only where that gave a new or lower form. A formation energy has the Fermi level at the conduction edge, counts O from ½O₂ and H from ½H₂ at rest, and has Kumagai and Oba's correction for a charge's images. A level (q/q′) is the Fermi level at which those charges tie. Levels are counted from the same method's conduction edge in the perfect cell, with its atoms at rest, so a negative one is in the gap and a positive one in the band. That edge is at Γ, from a 2×2×2 mesh. Electrons that spread over more than a quarter of the atoms are the band's, and give no value. Atoms' shares and charges, lengths and harmonic wavenumbers are r²SCAN's. A free energy adds the ideal gas and three modes for each atom that comes or goes, and no other change in the film's vibrations or edges. To see whether the glass itself had relaxed, each full shell's form was undone, with any missing O put back in the best of up to 25 holes. A form one hop away wasn't, and may include such a gain. It's the end of one of the lowest few hops, and others may end lower. A metal counts as bonded to O and to H within 2.65 and 2.45 Å for In and 2.15 and 1.95 Å for Si. A bond to O is broken or made if it passes that by 0.15 Å on both sides. Coordinates are in Å from the O, the vacant site, the H or the middle of two H.", "film's_making": "The film is modelled by 6 cubic and periodic cells of 152 atoms, with no surface and no hydrogen of their own. They're fully oxidised (In at +3, Si at +4), so no cation dopes them, and they have no carriers. A learned potential cooled each from a melt, at 30 K/ps from 1,900 to 700 K, at no pressure. Its cations began mixed at random, and cells so small can't show whether they would separate. 1 more of this film's cells was dropped for beginning to crystallise. r²SCAN relaxed the cells to zero pressure, though a cube keeps a shear stress, mostly of 1 to 2 GPa, and aged them: it put a vacancy (neutral, and +2) or a proton at each O, or a hydride beside each metal atom, relaxed, undid that and relaxed again, and kept forms that were over 0.04 eV lower with no O–O or metal–metal bond. A wider search can still find lower ones. A sputtered or ALD film isn't made so, and its structure may differ.", "known_errors": "A random sample of defects was repeated, across some tens of amorphous oxides of In or Sn with various other cations. At the same structures, 34 r²SCAN levels differed in VASP by 0.03 eV, and 70 formation energies by 0.05 (root mean squares; 2 and 4% of the gap). From each method's conduction edge, 136 levels lay on average 0.53 eV higher in r²SCAN than in the RPA with G₀W₀'s edge, and 0.38 higher in HSE06 (20 and 14% of G₀W₀'s gap). DD-PBE0's and HISS's differed from the RPA's by 2 and 4% of it (root mean squares), though their gaps are 19 and 23% wider. None of those was a one-electron level, or that of a hydroxyl's own search. The following tests are of the same methods in amorphous In–Ga–Zn oxides, and not in this film. At 34 sites r²SCAN's search was repeated with twice the effort and another seed. Of their 60 forms, 49 kept their energy within 0.05 eV. Seven came out lower, by up to 0.4 eV (about 30% of r²SCAN's gap), and four higher, by up to 0.75. Forms in five compositions were relaxed again in cells eight times as large, in r²SCAN at the lower cutoff and with no new search. Some bare vacancies then gave their electrons to the band, and fell by 0.4 to 1.5 eV (30% of r²SCAN's gap or more), so the small cell can hold forms that a film wouldn't. They were all three neutral ones whose filled level lay within 0.3 eV of the conduction edge, three of 13 from there to 0.7, and seven of nine at +1 within 0.6, but none of 13 deeper forms. With electrons kept at the defect, 39 levels moved by 0.05 eV (root mean square; 4% of that gap), and 81 formation energies by 0.06, but 20 others, in which more than five atoms move over 0.5 Å, by 0.18 (15%). Those tests were made before starts that rearrange the film were added at −1. With about twice the starts, that form's energy then stayed within 0.05 eV at 11 of 16 sites, fell at two, by up to 0.7 eV (about half of r²SCAN's gap), and rose at three, by up to 0.5. In cells eight times as large, 20 forms with two electrons trapped beside one H were relaxed again too. Five of the nine whose filled level lay over r²SCAN's conduction edge or within 0.3 eV of it gave them to the band, but none of 11 deeper ones. With their electrons kept, their levels moved by 0.05 eV (root mean square; 3% of r²SCAN's gap).", "lab_check": "Nothing that this method gives for defects in this film has been checked against measurements. Against six measured amorphous oxides with Sn or Mg, HSE06's gaps were on average 31% too narrow, and HISS's and DD-PBE0's 12 and 15% off (root mean squares). What follows is of the same method in oxides of In, Ga and Zn alone. We found no measured thermodynamic level or formation energy of this defect in an amorphous film, so those and their trends with composition are unchecked. In crystalline ZnO, r²SCAN makes H on an O site a shallow donor, as is observed. Five of hydrogen's harmonic wavenumbers in crystalline ZnO and In₂O₃ were 5.3% from measured ones in r²SCAN (root mean square, with the stretches' anharmonicity taken out), which just misses our bar of 5%. This defect's two were 8% low and 5% high. HSE06's gap of amorphous InGaZnO₄ is 21% under measured ones, and DD-PBE0's and HISS's are 8 to 9% over.", "cell": {"atoms": "In56 Si4 O92", "side_Å": 12.56, "film's_density_g/cm³": 6.66}, "site": "cell 1, site 115 (In4), an O that was chosen at random, apart from its cell's others", "that_O_in_the_perfect_film": {"its_metals_(and_how_many_O_each_has)": "In at 2.11 Å (5 O), In at 2.20 Å (6 O), In at 2.28 Å (7 O), In at 2.31 Å (6 O)", "Bader_charge_e": -1.29, "electron's_potential_energy_over_the_mean_at_O_eV": -0.21, "atoms_within_3.5_Å_xyz": "O 0.00 0.00 0.00; In -1.53 -0.01 1.45; In -0.65 0.02 -2.10; In 1.70 1.51 -0.18; In 1.15 -1.78 0.92; O 2.70 -0.52 0.05; O -0.01 2.14 -1.87; O -0.49 -1.62 2.44; O 1.05 -1.20 -2.66; O -1.52 -1.86 -1.99; O -1.07 1.68 2.59; O 2.18 1.51 1.92; O 2.46 1.19 -2.12"}, "cell's_gap_eV": {"r²SCAN": 1.06, "HSE06": 2.05, "DD-PBE0": 2.76, "HISS": 3.02, "HSE06, relaxed": 2.12}, "calculated_static_permittivity_in_the_correction": 15.2, "charges": [{"charge": "+1", "starting_structures": "24", "hydrogen_is": "H on metal", "hydrogen": [{"nearest_O_Å": 2.66, "its_metals": "In at 1.87 Å (4 O), In at 2.10 Å (5 O)", "Bader_charge_e": -0.49}], "from_the_chosen_site_Å": 0.47, "film's_change": {"furthest_move": "O by 0.30 Å"}, "atoms_within_3.5_Å_xyz": "H 0.00 0.00 0.00; In -1.11 -0.15 1.49; In -0.26 -0.10 -2.09; O 0.48 1.96 -1.73; In 2.28 1.55 -0.10; O -1.06 -1.98 -1.80; O 2.85 -0.65 0.20; In 1.66 -2.14 1.20; O 0.00 -1.68 2.49; O -0.61 1.54 2.64; O 1.46 -1.30 -2.54; O -3.00 0.80 0.98; O -2.56 -1.71 1.17; O -2.19 0.72 -2.46", "H's_wavenumbers_cm⁻¹": [1399, 687, 612], "formation_energy_eV": {"r²SCAN": 3.08, "HSE06": 2.99, "DD-PBE0": 3.31, "HISS": 3.61, "HSE06, relaxed": 3.02}, "of_which_the_images'_correction_in_r²SCAN_eV": 0.09, "a_lower_form_one_hop_away": {"hop": "from H on metal to a hydroxyl", "barrier_in_r²SCAN_eV": 1.56, "formation_energy_eV": {"r²SCAN": 2.62, "HSE06": 2.43, "DD-PBE0": 2.76, "HISS": 3.2, "HSE06, relaxed": 2.46}}, "to_add_for_a_free_energy_eV": {"for its O, against 0.2 bar of O₂": {"100 °C": -0.38}, "for its H, against 0.05 bar of H₂": {"100 °C": 0.28, "250 °C": 0.4}, "note": "Those two gases can't be in equilibrium together. In H₂, water sets a far lower potential for O, which wasn't calculated."}}, {"charge": "0", "starting_structures": "2, of which 2 gave electrons to the conduction band", "no_form": "r²SCAN found none here, and the hybrids weren't tried."}, {"charge": "−1", "starting_structures": "66, of which 51 gave electrons to the conduction band and 4 trapped their charge elsewhere in the film", "hydrogen_is": "H on metal", "hydrogen": [{"nearest_O_Å": 2.629, "its_metals": "In at 1.87 Å (5 O), In at 2.00 Å (4 O)", "Bader_charge_e": -0.49}], "trapped_electrons": {"of_the_highest_filled_level": "In with 4 O has 20% (and gains 0.72 e), In with 4 O has 8% (and gains 0.37 e)", "closest_of_those_metals": "In–In at 2.92 Å, against 4.86 in the perfect film"}, "from_the_chosen_site_Å": 0.81, "film's_change": {"furthest_move": "In by 1.83 Å", "move_over_0.5_Å": "1 In and 2 O", "bonds_broken": "3 In–O", "bonds_made": "1 In–O"}, "atoms_within_3.5_Å_xyz": "H 0.00 0.00 0.00; In 1.17 -1.11 0.93; In -1.46 0.74 1.16; In -0.62 0.87 -2.36; O -0.51 -0.77 2.46; O 2.64 0.32 0.02; O -1.46 -0.99 -2.05; O 0.41 -2.82 -0.09; O 1.10 -0.37 -2.68; O -2.93 -0.78 0.99; In 0.21 -2.32 -2.29; In 2.16 2.46 -0.28; In -0.99 3.31 -0.15; O 0.21 2.88 -1.94", "H's_wavenumbers_cm⁻¹": [1278, 967, 591], "trapped_electrons'_Kohn–Sham_level_eV": {"r²SCAN": 0.31, "HSE06": -0.12, "DD-PBE0": -0.77, "HISS": -0.56, "HSE06, relaxed": -0.32}, "formation_energy_eV": {"r²SCAN": 7.59, "HSE06": 7.07, "DD-PBE0": 6.8, "HISS": 7.13, "HSE06, relaxed": 7.01}, "of_which_the_images'_correction_in_r²SCAN_eV": 0.07, "to_add_for_a_free_energy_eV": {"for its O, against 0.2 bar of O₂": {"100 °C": -0.38}, "for its H, against 0.05 bar of H₂": {"100 °C": 0.29}, "note": "Those two gases can't be in equilibrium together. In H₂, water sets a far lower potential for O, which wasn't calculated."}}], "level_(+1/−1)_from_the_conduction_edge_eV": {"r²SCAN": 2.25, "HSE06": 2.04, "DD-PBE0": 1.74, "HISS": 1.76, "HSE06, relaxed": 2.0}, "that_level_with_the_lower_forms_one_hop_away_eV": {"r²SCAN": 2.48, "HSE06": 2.32, "DD-PBE0": 2.02, "HISS": 1.97, "HSE06, relaxed": 2.27}, "stable_charge_at_the_conduction_edge,_before_any_hop": {"r²SCAN": "+1", "HSE06": "+1", "DD-PBE0": "+1", "HISS": "+1", "HSE06, relaxed": "+1"}, "those_methods_agree_on_it": true, "notes": ["At charge −1, in r²SCAN and HSE06, the highest filled level lies over the conduction edge or within 0.3 eV of it, so in a larger cell the band may take its electrons.", "At charge −1, a start whose charge was trapped further off, and so doesn't count as this defect's, lay 1.9 eV lower in the search."], "note_on_the_runs": "A run of rough relaxations has up to four, with the time of all and the steps of the longest.", "run_times": ["rough r²SCAN relaxations of a search, in our DFT code, 30 runs (152 atoms): 55 to 1,458 s each on 4 vCPUs (AMD EPYC, AMD EPYC 9755, Intel Xeon).", "relaxations with a learned potential, and not DFT, 2 runs (152 atoms): 6 to 7 s each on one shared H100.", "r²SCAN relaxation and single point, in our DFT code, 3 runs (152 atoms): 127 to 207 s each on 8 vCPUs (AMD EPYC).", "single points in HSE06, DD-PBE0, HISS, with the search for lower states, in our DFT code (152 atoms): 1,061 s on 16 vCPUs (AMD EPYC 9755).", "HSE06 relaxation and single point, in our DFT code (152 atoms): 596 s on 16 vCPUs (Intel Xeon 6975P-C).", "r²SCAN force constants by finite differences, in our DFT code, 3 runs (152 atoms): 177 to 218 s each on 8 vCPUs (AMD EPYC, AMD EPYC 9755).", "single points in HSE06, DD-PBE0, HISS, with the search for lower states, in our DFT code, 2 runs (152 atoms): 34 to 38 s each on one H100.", "HSE06 relaxation and single point, in our DFT code, 2 runs (152 atoms): 20 to 22 s each on one H100.", "the molecule O₂ in each method, in our DFT code (2 atoms): 72 s on one H200.", "the molecule H₂ in each method, in our DFT code (2 atoms): 55 s on one H200.", "single points in r²SCAN, HSE06, DD-PBE0, HISS, with the search for lower states, in our DFT code (152 atoms): 98 s on one H100.", "single points in HSE06, with the search for lower states, in our DFT code (152 atoms): 32 s on one H100."]}